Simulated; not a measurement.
{"formula": "La3Ni2PtZn3", "space_group": "P-62m", "property": "electric field gradients and quadrupole couplings", "method": {"name": "r²SCAN", "program": "dft", "known_error": "In our tests on 74 crystals, 83 quadrupole couplings of various elements lay typically 10% from the measured ones, and within 25% four times in five, though small ones can be far off."}, "notes": ["Spin–orbit coupling is left out, which can move the gradients at and beside Pt. In our tests it moved some heavy elements' by next to nothing, and Bi's in Bi₂Se₃ by over half."], "caution": "Some of these results are doubtful; see the notes after them.", "structure": {"cell": {"a": 7.319, "c": 3.963}, "sites": [["La", "3f", 0.4201, 0, 0], ["Ni", "2d", "1/3", "2/3", 0.5], ["Pt", "1a", 0, 0, 0], ["Zn", "3g", 0.7627, 0, 0.5]], "relaxed_in": "r²SCAN", "starting_structure": "a calculated one from the Open Quantum Materials Database"}, "values": {"sites": null}, "ground_state": {"method": "r²SCAN", "program": "dft", "energy_above_hull_meV_per_atom": 54, "magnetic_order": "none"}, "notes_on_the_results": {"notes": ["The gradients are for atoms at rest. Vzz is the tensor's principal value of largest size, in 10²¹ V/m², and η its asymmetry. None is given as a value, since a gradient at Pt didn't settle.", "The gradient at Pt didn't settle, since its Vzz of about −0.64 changes by 0.20 on a coarser mesh of k-points.", "Vzz at other sites: La +7.88, Ni +5.75, Zn +2.44.", "At another element's site that isn't called unsure, a coarser mesh of k-points may change the gradient by up to a quarter, or by 0.04 × 10²¹ V/m² where it is small."]}, "run_times": {"this_property": ["r²SCAN single point with electric field gradients (9 atoms, 2,541 k-points, 800 eV cutoff): 77 s on 16 vCPUs (AMD EPYC).", "r²SCAN single point with electric field gradients (9 atoms, 1,296 k-points, 800 eV cutoff): 3.4 min on 4 vCPUs (AMD EPYC).", "Together these used 34 vCPU-minutes."]}}